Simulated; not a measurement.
{"material": "amorphous SiO₂/largely crystalline HfO₂ with an oxide layer of 75% Zr and 25% Ga", "family": "dipole layers between amorphous silica and largely crystalline hafnia", "design": {"dopant": "Ga", "codopant": "Zr", "share": 75}, "added_cations_1e14_per_cm2": {"Ga": 1.81, "Zr": 5.44}, "method": "Learned potentials made this structure. NEP89 quenched the two films, and PET-MAD relaxed them, and then, with every mass set to 25 u, melted the middle of the stack at 5000 K, held it at 3200 K for 4.5 ps, cooled it to 1400 K in 9 ps and then to 100 K, and relaxed it. r²SCAN at 500 eV (PAW, Γ point, dipole correction) then relaxed it for up to 12 steps, towards 0.12 eV/Å. Atoms tagged 0 stayed where the potentials put them, and those tagged 2 moved as one body. The undoped stacks' and crystalline oxides' values were calculated beforehand in the DFT code, with the same PAW files. A threshold shift is the vacuum step of a blank, which is the same stack with a layer of HfO₂, less this stack's.", "check_against_measurements": "This method missed its check: for six elements, differences between mean shifts were 0.32 V off, where 0.25 was allowed and predicting no change gives 0.44. That supports a large change's direction, and not its size. The other quantities are unchecked. No measured shift was compared for Ga. No measured shift was compared for Zr.", "limits": "There is no silicon channel, gate metal or fixed charge, and the layer was put at the interface by hand. The potentials have no explicit long-range electrostatics. PET-MAD's energies favour large dipoles more than r²SCAN's do, so it probably exaggerates differences between layers. The slab's free faces can set its gap. The melt's height is fixed by an assumed volume for each oxide, which the added thickness mostly repeats.", "note": "This is one small glass. Its step scatters from glass to glass by 0.6 to 1.2 V, depending on the layer, so only the mean of many is a prediction. A state's shares are as the DFT code divides it among the atoms, and another division would give other shares.", "zero_of_the_shifts": "The blank only adds HfO₂ to HfO₂, which should shift nothing, yet its vacuum step lies 0.26 ± 0.05 V from that of the stack with no layer, for an unknown cause. So the zero of these shifts is unsure by about that much, and those from the blank were mostly more negative than the measured ones. This layer's mean shift is negative from the blank and positive from the stack with no layer, so the calculation doesn't show which way it moves a threshold.", "threshold_shift_of_all_cells_V": {"mean": -0.152, "standard_error": 0.068, "cells": 128, "mean_from_the_stack_with_no_layer": 0.113}, "r2SCAN": {"vacuum_step_hafnia_less_silica_eV": -0.702, "slab_gap_eV": 3.824, "highest_filled_state_shares": {"Si": 0.0, "O": 0.95, "Hf": 0.05, "Zr": 0.0, "Ga": 0.0}, "lowest_empty_state_shares": {"Si": 0.01, "O": 0.38, "Hf": 0.08, "Zr": 0.53, "Ga": 0.01}, "threshold_shift_V": -1.076, "largest_force_left_eV_per_angstrom": 0.11, "dopants": {"Ga": {"effective_coordination_number": 3.9, "oxygen_bond_angstrom": 1.847, "share_of_its_oxygens_on_Si": 0.0, "share_of_its_oxygens_on_Hf": 0.5}, "Zr": {"effective_coordination_number": 5.05, "oxygen_bond_angstrom": 2.054, "share_of_its_oxygens_on_Si": 0.26, "share_of_its_oxygens_on_Hf": 0.52}}, "Si_O_Si_bridges": 45, "oxygens_on_one_Si": 6, "O_O_bonds": 0}, "structure_from_the_learned_potentials": {"cell_angstrom": [10.5, 10.5, 29.0], "elements": "Si O O Si O O O O O O O O O O Si O O O O Si O Si O Si O O O Si O O Si O Si Si O O O O O Si O O Si Si Si Si Si O O O O O O Si Si O O O Si Si Si Si O O O O O O Si Si O O O O O Hf O O Hf Hf O O O Hf Hf O Hf O Hf O O Hf O O O O O O O O O O Hf Hf O Hf O Hf Hf Hf O O Hf O O O O O O O O Hf O O O O O O Hf O O Hf O Hf Hf O Hf O Hf Hf Hf O O O O O O O Zr O Zr O O O O Zr Zr Ga O O O Ga Zr O Zr O O", "tags": "01100000110010110111111101010010011001101110101111100110110000110000011012222112121222122211122222122121112111112111221112112121122211112221212211111111111111111111111", "positions_angstrom": [[5.218, 5.362, 7.92], [2.63, 5.487, 12.447], [7.846, 4.271, 9.365], [4.324, 3.213, 6.031], [1.137, 1.319, 5.846], [6.629, 0.207, 6.049], [0.399, 10.289, 8.001], [4.559, 6.758, 7.36], [1.909, 4.42, 9.971], [2.635, 0.9, 12.659], [2.836, 3.386, 5.389], [2.194, 7.564, 6.576], [1.12, 8.65, 9.886], [7.838, 1.337, 8.166], [1.296, 3.1, 9.221], [9.857, 5.684, 10.201], [4.456, 1.588, 6.159], [8.944, 8.958, 9.628], [7.549, 6.014, 11.263], [8.63, 8.098, 13.336], [5.505, 5.424, 9.521], [2.75, 8.852, 10.01], [3.287, 10.273, 10.58], [5.225, 2.688, 11.087], [0.028, 6.51, 5.428], [7.082, 0.203, 10.285], [10.154, 7.907, 7.582], [9.087, 5.63, 11.649], [5.563, 3.87, 5.154], [4.366, 4.037, 7.453], [1.491, 1.667, 11.738], [4.326, 9.26, 6.208], [7.028, 4.199, 5.856], [9.367, 4.663, 8.991], [9.198, 4.233, 12.411], [3.38, 8.829, 8.572], [7.637, 2.713, 6.065], [3.623, 7.762, 10.847], [3.834, 3.43, 11.265], [1.472, 2.885, 6.125], [10.306, 6.677, 16.71], [6.358, 8.349, 10.747], [5.02, 8.053, 11.662], [0.607, 7.782, 6.258], [2.454, 4.236, 11.504], [0.201, 0.11, 6.379], [7.71, 9.272, 10.664], [6.341, 3.772, 11.513], [9.864, 8.706, 14.24], [5.132, 1.331, 11.954], [4.667, 9.397, 12.597], [1.792, 2.91, 7.717], [9.182, 0.542, 6.068], [6.769, 4.887, 10.405], [6.437, 0.977, 9.017], [9.522, 5.233, 7.478], [5.647, 2.277, 9.572], [1.678, 1.804, 10.124], [10.381, 8.952, 8.814], [7.81, 1.194, 6.564], [5.103, 0.162, 6.601], [3.623, 8.076, 7.147], [10.197, 3.289, 9.129], [8.978, 9.806, 17.374], [5.194, 0.178, 8.208], [0.514, 9.245, 5.544], [6.644, 5.122, 7.151], [0.252, 3.848, 5.652], [9.777, 5.136, 5.89], [3.953, 0.222, 11.988], [0.116, 0.881, 11.984], [8.309, 4.967, 5.169], [3.186, 0.887, 18.312], [5.405, 8.514, 22.021], [5.406, 5.795, 21.836], [1.908, 7.05, 23.418], [1.907, 5.796, 21.836], [6.781, 6.932, 16.85], [8.733, 6.106, 19.681], [5.403, 1.794, 23.41], [6.745, 6.986, 19.732], [3.653, 0.501, 23.774], [3.774, 9.525, 20.234], [7.154, 9.632, 22.307], [0.155, 4.387, 22.324], [1.902, 3.269, 22.028], [5.438, 8.606, 19.537], [7.151, 2.941, 23.844], [8.902, 1.794, 23.412], [8.904, 3.272, 22.031], [7.098, 9.66, 20.172], [2.082, 1.243, 16.561], [7.147, 4.444, 20.173], [7.154, 8.196, 23.84], [1.898, 0.546, 21.823], [8.908, 5.8, 21.842], [8.901, 0.547, 21.823], [1.906, 8.516, 22.02], [8.6, 1.442, 14.31], [0.152, 2.941, 23.846], [5.403, 0.543, 21.822], [0.982, 10.44, 17.734], [3.654, 4.384, 22.317], [2.059, 10.198, 19.502], [5.533, 4.558, 17.856], [5.331, 5.479, 19.701], [3.656, 8.198, 23.839], [2.088, 6.184, 19.711], [7.187, 3.05, 18.605], [10.461, 4.579, 16.97], [0.737, 0.74, 15.066], [3.541, 4.689, 20.205], [5.405, 7.048, 23.419], [9.285, 7.938, 19.105], [2.305, 7.827, 13.766], [3.92, 2.487, 16.437], [7.151, 0.5, 23.779], [3.658, 5.753, 23.791], [4.119, 7.024, 19.292], [8.563, 1.551, 18.632], [1.512, 3.21, 16.651], [3.655, 9.632, 22.303], [8.755, 4.722, 18.151], [10.261, 4.95, 14.946], [7.156, 5.753, 23.797], [0.174, 5.455, 19.98], [8.906, 8.519, 22.029], [0.137, 10.042, 20.215], [8.824, 10.189, 19.431], [5.405, 3.268, 22.025], [0.163, 5.754, 23.8], [1.901, 1.794, 23.411], [7.352, 7.978, 14.248], [5.127, 1.022, 17.239], [3.266, 4.371, 16.64], [6.808, 2.394, 16.729], [0.156, 9.634, 22.305], [0.15, 0.499, 23.78], [8.908, 7.051, 23.425], [0.163, 8.477, 17.619], [7.154, 4.386, 22.322], [1.473, 8.361, 16.059], [3.652, 2.942, 23.84], [0.159, 8.197, 23.838], [5.353, 9.408, 17.754], [2.248, 5.595, 15.297], [5.231, 6.806, 12.626], [3.511, 0.088, 15.67], [8.856, 3.629, 14.319], [1.452, 3.192, 12.288], [10.03, 0.207, 13.708], [9.486, 6.811, 12.742], [9.422, 2.921, 16.276], [1.63, 8.148, 19.016], [7.387, 4.6, 14.968], [0.728, 6.852, 14.808], [6.239, 8.524, 15.902], [2.956, 8.964, 15.137], [4.472, 7.898, 15.238], [8.419, 9.248, 12.167], [4.692, 5.115, 15.334], [6.318, 5.285, 16.245], [8.375, 1.126, 16.444], [1.98, 5.279, 17.954], [3.784, 6.301, 13.899], [5.756, 1.788, 18.954], [6.664, 0.054, 15.975]]}, "structure_after_r2SCAN": {"cell_angstrom": [10.5, 10.5, 29.0], "elements": "Si O O Si O O O O O O O O O O Si O O O O Si O Si O Si O O O Si O O Si O Si Si O O O O O Si O O Si Si Si Si Si O O O O O O Si Si O O O Si Si Si Si O O O O O O Si Si O O O O O Hf O O Hf Hf O O O Hf Hf O Hf O Hf O O Hf O O O O O O O O O O Hf Hf O Hf O Hf Hf Hf O O Hf O O O O O O O O Hf O O O O O O Hf O O Hf O Hf Hf O Hf O Hf Hf Hf O O O O O O O Zr O Zr O O O O Zr Zr Ga O O O Ga Zr O Zr O O", "tags": "01100000110010110111111101010010011001101110101111100110110000110000011012222112121222122211122222122121112111112111221112112121122211112221212211111111111111111111111", "positions_angstrom": [[5.218, 5.362, 7.92], [2.573, 5.54, 12.385], [7.821, 4.296, 9.372], [4.324, 3.213, 6.031], [1.137, 1.319, 5.846], [6.629, 0.207, 6.049], [0.399, 10.289, 8.001], [4.559, 6.758, 7.36], [1.851, 4.435, 9.95], [2.57, 0.892, 12.635], [2.836, 3.386, 5.389], [2.194, 7.564, 6.576], [1.113, 8.67, 9.883], [7.838, 1.337, 8.166], [1.259, 3.101, 9.214], [9.8, 5.728, 10.222], [4.456, 1.588, 6.159], [8.932, 8.966, 9.626], [7.479, 6.046, 11.26], [8.464, 8.182, 13.366], [5.477, 5.428, 9.518], [2.743, 8.882, 10.007], [3.287, 10.311, 10.542], [5.183, 2.713, 11.064], [0.028, 6.51, 5.428], [7.051, 0.212, 10.278], [10.154, 7.907, 7.582], [9.016, 5.693, 11.672], [5.563, 3.87, 5.154], [4.366, 4.037, 7.453], [1.422, 1.691, 11.755], [4.326, 9.26, 6.208], [7.028, 4.199, 5.856], [9.345, 4.689, 9.006], [9.138, 4.311, 12.448], [3.38, 8.829, 8.572], [7.637, 2.713, 6.065], [3.593, 7.799, 10.865], [3.801, 3.476, 11.185], [1.472, 2.885, 6.125], [10.034, 6.822, 16.751], [6.332, 8.355, 10.768], [4.987, 8.083, 11.693], [0.607, 7.782, 6.258], [2.42, 4.264, 11.474], [0.201, 0.11, 6.379], [7.679, 9.285, 10.649], [6.311, 3.779, 11.51], [9.659, 8.812, 14.3], [5.074, 1.377, 11.953], [4.634, 9.445, 12.589], [1.792, 2.91, 7.717], [9.182, 0.542, 6.068], [6.734, 4.898, 10.408], [6.428, 0.991, 9.011], [9.522, 5.233, 7.478], [5.639, 2.292, 9.56], [1.612, 1.813, 10.136], [10.381, 8.952, 8.814], [7.81, 1.194, 6.564], [5.103, 0.162, 6.601], [3.623, 8.076, 7.147], [10.161, 3.306, 9.124], [8.643, 9.974, 17.351], [5.194, 0.178, 8.208], [0.514, 9.245, 5.544], [6.644, 5.122, 7.151], [0.252, 3.848, 5.652], [9.777, 5.136, 5.89], [3.909, 0.255, 11.97], [0.021, 0.957, 12.01], [8.309, 4.967, 5.169], [2.871, 1.033, 18.281], [5.029, 8.774, 22.016], [5.03, 6.055, 21.831], [1.532, 7.31, 23.413], [1.531, 6.056, 21.831], [6.524, 7.052, 16.812], [8.366, 6.292, 19.655], [5.027, 2.054, 23.404], [6.384, 7.188, 19.714], [3.277, 0.761, 23.769], [3.407, 9.733, 20.224], [6.778, 9.892, 22.302], [-0.221, 4.647, 22.319], [1.526, 3.529, 22.022], [5.072, 8.814, 19.543], [6.775, 3.201, 23.839], [8.526, 2.054, 23.407], [8.528, 3.532, 22.026], [6.725, 9.868, 20.168], [1.788, 1.397, 16.54], [6.779, 4.64, 20.165], [6.778, 8.456, 23.835], [1.522, 0.806, 21.818], [8.533, 6.06, 21.837], [8.525, 0.807, 21.818], [1.531, 8.776, 22.015], [8.379, 1.575, 14.315], [-0.224, 3.201, 23.84], [5.027, 0.803, 21.817], [0.649, 10.613, 17.698], [3.278, 4.644, 22.311], [1.702, 10.392, 19.484], [5.183, 4.732, 17.855], [4.976, 5.685, 19.689], [3.28, 8.458, 23.834], [1.747, 6.378, 19.695], [6.811, 3.183, 18.633], [10.153, 4.732, 17.035], [0.53, 0.832, 15.001], [3.182, 4.91, 20.207], [5.029, 7.308, 23.414], [8.937, 8.125, 19.09], [2.058, 7.932, 13.785], [3.608, 2.63, 16.382], [6.775, 0.76, 23.774], [3.282, 6.013, 23.786], [3.762, 7.23, 19.274], [8.196, 1.699, 18.635], [1.21, 3.352, 16.704], [3.28, 9.892, 22.298], [8.398, 4.886, 18.14], [9.985, 5.096, 15.019], [6.78, 6.013, 23.792], [-0.184, 5.644, 19.944], [8.53, 8.779, 22.024], [-0.225, 10.261, 20.196], [8.463, 10.332, 19.424], [5.029, 3.528, 22.02], [-0.213, 6.014, 23.794], [1.525, 2.054, 23.406], [7.148, 8.127, 14.227], [4.807, 1.162, 17.194], [2.968, 4.513, 16.638], [6.482, 2.561, 16.743], [-0.22, 9.894, 22.3], [-0.226, 0.759, 23.775], [8.532, 7.311, 23.42], [-0.167, 8.656, 17.605], [6.778, 4.646, 22.316], [1.237, 8.458, 16.108], [3.276, 3.202, 23.835], [-0.216, 8.457, 23.833], [5.077, 9.544, 17.727], [1.997, 5.692, 15.252], [5.124, 6.855, 12.693], [3.244, 0.205, 15.699], [8.621, 3.754, 14.354], [1.449, 3.22, 12.291], [9.781, 0.316, 13.688], [9.342, 6.897, 12.778], [9.138, 3.055, 16.298], [1.269, 8.338, 19.023], [7.119, 4.713, 14.944], [0.479, 6.967, 14.849], [5.999, 8.668, 15.895], [2.7, 9.074, 15.182], [4.239, 8.039, 15.232], [8.351, 9.316, 12.162], [4.426, 5.238, 15.331], [6.046, 5.397, 16.229], [8.049, 1.288, 16.451], [1.686, 5.457, 17.942], [3.566, 6.431, 13.895], [5.384, 1.927, 18.941], [6.365, 0.218, 15.93]]}, "run_times": ["melt and quench of 2 cells with the learned potential PET-MAD, 64 runs (167 atoms): 3,161 to 8,061 s each on 4 vCPUs (AMD EPYC).", "r²SCAN relaxation, 128 runs (167 atoms): 102 to 1,540 s each on 16 vCPUs (AMD EPYC, Intel Xeon).", "HSE06 single point, 4 runs (167 atoms): 429 to 644 s each on 16 vCPUs (AMD EPYC)."]}